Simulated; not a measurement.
{"formula": "SrCa2Ag2Al7", "space_group": "R-3m", "property": "plasma frequency and Fermi velocity", "method": {"name": "r²SCAN", "program": "The DFT code and BoltzTraP2 26.3.1", "known_error": "In our tests on 28 metals, its plasma frequencies missed the measured ones by 13% in the median and were mostly too high, most of all in the magnets Fe and FeSn, at 1.7 and 2.6 times the measured."}, "notes": ["BoltzTraP2 interpolated the bands from 663 irreducible k-points. The sums over the Fermi surface are at 300 K, without spin–orbit coupling. The plasma frequency is Drude's, unscreened. All electrons are taken to have one mean free path λ, which isn't calculated. Correlations that make electrons heavier are left out."], "structure": {"cell": {"a": 5.657, "c": 26.843}, "sites": [["Sr", "3a", 0, 0, 0], ["Ca", "6c", 0, 0, 0.1435], ["Ag", "6c", 0, 0, 0.3358], ["Al", "3b", 0, 0, 0.5], ["Al", "18h", 0.1636, 0.8364, 0.2509]], "relaxed_in": "r²SCAN", "starting_structure": "a calculated one from the Open Quantum Materials Database"}, "values": {"plasma_frequency_eV": 4.54, "rms_fermi_velocity_1e5_m_per_s": 6.67, "resistivity_times_mean_free_path_1e-16_ohm_m2": 16.9, "lowest_plasma_frequency_eV": 3.17, "highest_plasma_frequency_eV": 5.09, "resistivity_times_mean_free_path_along_best_axis_1e-16_ohm_m2": 13.9, "resistivity_times_mean_free_path_along_worst_axis_1e-16_ohm_m2": 29.6}, "ground_state": {"method": "r²SCAN", "program": "dft", "energy_above_hull_meV_per_atom": 0, "magnetic_order": "none"}, "notes_on_the_results": {"notes": ["The plasma frequency is 5.09 eV in the ab plane and 3.17 along c, with a root mean square of 4.54. On their own k-mesh, these sums have 0.37 states per eV and atom at the Fermi level.", "The resistivity times λ is 13.9 × 10⁻¹⁶ Ω m² in the ab plane and 29.6 along c, with a harmonic mean of 16.9."]}, "run_times": {"this_property": ["r²SCAN single point with band energies (12 atoms, 196 k-points, bands at 40 k-points): 20 s on 4 vCPUs (AMD EPYC).", "r²SCAN single point with band energies, 6 runs (12 atoms, 196 k-points): from 10 s (bands at 98 k-points) to 22 s (bands at 663 k-points) on 16 vCPUs (AMD EPYC), summing to 97 s.", "BoltzTraP2, band interpolation and Boltzmann transport, 4 runs (12 atoms, 5 bands): from 5 s (40 irreducible k-points) to 7 s (663 irreducible k-points) on 4 vCPUs, summing to 24 s.", "Together these used 29 vCPU-minutes."]}}